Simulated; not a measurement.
{"reaction": "SbH2(OiPr) → SbH2(OH) + propene", "what": "Loss of an alkene from OiPr in dihydrido(isopropoxo)antimony, in the gas", "ligands": {"OiPr": "isopropoxo", "OH": "hydroxo"}, "about": "Each species is calculated as one uncharged molecule in vacuum, in its lowest form found, whatever its form in a real solid, liquid or vapour. Molecules are chosen to fill series, and some have never been made.", "series": ["Loss of an alkene from OiPr in MH2(OiPr), in the gas", "Loss of an alkene from X in SbH2X, in the gas"], "method": {"program": "The DFT code, in Gaussian basis sets, with all electrons and scalar relativity (X2C).", "structures": "Shapes, conformers and spins were searched with the learned potential OrbMol-v2. The lowest few of each spin were then relaxed in PBE0-D3(BJ), which also gave the harmonic vibrations. That used x2c-TZVPPall on C and H, and the energies' basis on other atoms.", "energies": "Single points on those structures, each with a search for lower electronic states, in x2c-TZVPPall (quadruple zeta from K on) with added diffuse functions, and with no counterpoise correction. Open shells are unrestricted, and so is a singlet where that lowers it. Each species has the spin that is lowest in ωB97M-V, which is the main method. ωB97M(2) is a double hybrid.", "CCSD(T)": "On restricted Hartree–Fock orbitals, in x2c-TZVPPall, plus MP2's change on going to x2c-QZVPPall with added diffuse functions. Hf to Hg instead have cc-pwCVTZ-PP and cc-pwCVQZ-PP, with core potentials. The valence is correlated, with any shells just under it, and the rest is frozen. It isn't extrapolated to a complete basis.", "thermal_terms": "An ideal gas at 1 bar, of rigid rotors with PBE0-D3(BJ)'s unscaled harmonic vibrations. The entropy of modes under about 100 cm⁻¹ is damped by Grimme's formula. Only one conformer counts, so entropies and free energies of floppy molecules are rough. All the methods share these terms, and the spin–orbit shift.", "charges_and_bond_orders": "Intrinsic charges and spin populations come from the DFT code's own form of intrinsic atomic orbitals, and bond orders are Wiberg–Mayer indices in similar orbitals.", "spin_orbit_coupling": "Its shift is that of self-consistent two-component PBE0, in a triple-zeta basis with spin–orbit core potentials on heavy atoms. A light degenerate radical has its first-order lowering instead, and a free F, Cl or Br atom has its hydride's shift plus that lowering (an atom's from the DFT code's built-in PBE atom)."}, "check_against_measurements": "This kind of step is unchecked, as the check had no such case. On 16 measured enthalpies of reductive elimination (of H2, CH4, SiH4 or a halogen, mostly from groups 13 and 14), ωB97M-V is off by a mean of 11 kJ/mol (3.7%), and passes the marks that were set beforehand.", "check_of_the_search": "Of 139 random reactions that were searched again, with 2.5 times the effort and other random starts, 0 of 263 species and 2 of 32 saddles came out over 4 kJ/mol lower. The largest fall in a barrier was 41 kJ/mol (13%). The reaction enthalpies moved by a mean of 0.1 kJ/mol (0.04%). That leaves out 1 whose repeat hadn't ended.", "products_less_reactants": {"enthalpy_at_298_K_kJ_per_mol": {"ωB97M-V": 64.4, "PBE0-D3(BJ)": 73.2, "r²SCAN-D4": 68.3, "ωB97M(2)": 68.1, "CCSD(T)": 64.0}, "agreement": "The 5 values agree on its sign. They span 9 kJ/mol, or 14% of ωB97M-V's.", "its_parts_kJ_per_mol": {"ωB97M-V electronic energy": 74.6, "spin–orbit shift": 0.0, "PBE0-D3(BJ) zero-point energy": -13.3, "heating to 298 K": 3.1}, "PBE0-D3(BJ)_entropy_at_298_K_J_per_mol_K": 169, "ωB97M-V_Gibbs_energy_at_1_bar_kJ_per_mol": {"298 K": 14, "500 K": -21, "700 K": -56}, "D3(BJ)_dispersion's_part_of_PBE0's_value_kJ_per_mol": 10.9}, "barrier": {"path": "One step, in the reactant's spin, in which a hydrogen moves from the alkyl group's second carbon to the ligand's donor atom, whose bond to that group breaks. No other mechanism was searched, and one may be faster.", "search": "It's the lowest found in 24 tries with the learned potential OrbMol-v2, refined in PBE0-D3(BJ). Only the potential's own saddle, which lies close by, was followed downhill to both sides.", "check_against_measurements": "This kind of step is unchecked, as the check had no such case. A check on 9 measured activation energies (of β-hydride elimination from alkyls of B, Al and Ga, and of the decay of SiH4, Si2H6 and GeH4) missed its marks, as only 5 gave a saddle in PBE0. With ωB97M-V added for such saddles, 9 of the same cases give one, and ωB97M-V is off by a mean of 10 kJ/mol (6.3%), and most on Si2H6, whose saddle lies under its products. Its changes between like molecules are 83% off, and too few are clear for a verdict.", "from_the_separate_reactants_to_the_saddle_without_tunnelling": {"enthalpy_at_298_K_kJ_per_mol": {"ωB97M-V": 249.3, "PBE0-D3(BJ)": 239.3, "r²SCAN-D4": 222.7, "ωB97M(2)": 249.0, "CCSD(T)": 251.4}, "agreement": "The 5 values agree on its sign. They span 29 kJ/mol, or 11% of ωB97M-V's.", "its_parts_kJ_per_mol": {"ωB97M-V electronic energy": 270.4, "spin–orbit shift": 0.0, "PBE0-D3(BJ) zero-point energy": -22.2, "heating to 298 K": 1.1}, "PBE0-D3(BJ)_entropy_at_298_K_J_per_mol_K": 9, "ωB97M-V_Gibbs_energy_at_1_bar_kJ_per_mol": {"298 K": 247, "500 K": 245, "700 K": 243}, "D3(BJ)_dispersion's_part_of_PBE0's_value_kJ_per_mol": 0.5}, "saddle_in_PBE0-D3(BJ)": {"imaginary_wavenumber_cm⁻¹": 1745, "breaking": [{"bond": "C–H", "length_Å": 1.376, "order": 0.41}, {"bond": "O–C", "length_Å": 1.927, "order": 0.43}], "forming": [{"bond": "O–H", "length_Å": 1.253, "order": 0.39}], "moving_hydrogen's_intrinsic_charge_e": 0.34, "centre's_intrinsic_charge_e": 0.66, "atoms_Å": "Sb 0.000 0.000 0.000; H 1.709 0.049 -0.228; H 0.063 1.501 0.839; C 1.645 1.739 -3.123; C 0.174 1.929 -3.161; C -0.655 1.245 -4.072; O -0.451 0.769 -1.754; H 2.099 2.437 -3.835; H 2.062 1.942 -2.138; H 1.915 0.727 -3.427; H -0.205 2.828 -2.688; H -0.180 0.603 -4.807; H -1.592 1.704 -4.365; H -0.872 0.540 -2.911"}}, "rates": {"method": "Transition-state theory for this one path, with no tunnelling or recrossing. It's capped where the step or its reverse would outrun the collisions of hard spheres 5 Å across. It's the forward rate alone, in the high-pressure limit, so a small molecule at a reactor's pressure can be far slower, and a surface far faster. The rates aren't checked against measurements, and an error of 10 kJ/mol changes one 8-fold at 300 °C. The methods share their entropies, whose error can be tenfold too, and isn't in the spread.", "200 °C": {"log10_of_the_rate_per_s": {"ωB97M-V": -14.1, "PBE0-D3(BJ)": -13.0, "r²SCAN-D4": -11.2, "ωB97M(2)": -14.1, "CCSD(T)": -14.3}, "spread_across_methods_in_powers_of_ten": 3.2, "in_ωB97M-V": {"set_by": "the saddle", "ΔH_kJ_per_mol": 250, "log10_of_the_prefactor_of_exp(−ΔH/RT)_per_s": 13.5}}, "300 °C": {"log10_of_the_rate_per_s": {"ωB97M-V": -9.2, "PBE0-D3(BJ)": -8.3, "r²SCAN-D4": -6.8, "ωB97M(2)": -9.2, "CCSD(T)": -9.4}, "spread_across_methods_in_powers_of_ten": 2.6, "in_ωB97M-V": {"set_by": "the saddle", "ΔH_kJ_per_mol": 251, "log10_of_the_prefactor_of_exp(−ΔH/RT)_per_s": 13.6}}, "400 °C": {"log10_of_the_rate_per_s": {"ωB97M-V": -5.8, "PBE0-D3(BJ)": -5.0, "r²SCAN-D4": -3.7, "ωB97M(2)": -5.7, "CCSD(T)": -5.9}, "spread_across_methods_in_powers_of_ten": 2.2, "in_ωB97M-V": {"set_by": "the saddle", "ΔH_kJ_per_mol": 251, "log10_of_the_prefactor_of_exp(−ΔH/RT)_per_s": 13.7}}}, "species": [{"species": "SbH2(OiPr)", "name": "dihydrido(isopropoxo)antimony", "formula": "C3H9OSb", "spin": "singlet", "starts_relaxed": {"by the learned potential": 32, "by DFT, until clearly higher": 1}, "in_PBE0-D3(BJ)": {"bonds_to_the_centre": [{"ligand": "H", "count": 2, "distances_Å": {"Sb–H": 1.724}, "bond_order": 0.94, "relaxed_force_constant_N_per_m": 213, "ligand's_intrinsic_charge_e": -0.13}, {"ligand": "OiPr", "count": 1, "distances_Å": {"Sb–O": 1.957}, "bond_order": 0.78, "relaxed_force_constant_N_per_m": 317, "ligand's_intrinsic_charge_e": -0.46}], "angles_degrees": {"H–Sb–H": [89], "H–Sb–O": [95, 98]}, "centre's_charge_e": {"intrinsic": 0.72, "Bader": 1.32}, "dipole_moment_D": 0.95, "highest_filled_level_eV": -7.53, "orbital_gap_eV": 6.51, "zero_point_energy_kJ_per_mol": 292.5, "entropy_at_298_K_J_per_mol_K": 370, "strongest_harmonic_infrared_bands_[cm⁻¹,km/mol]": [[616, 64], [992, 96], [1150, 110], [1908, 374], [3129, 62]], "atoms_Å": "Sb 0.000 0.000 0.000; H 1.478 0.886 0.013; H -0.848 1.442 0.414; C 1.164 1.604 -3.066; C -0.264 1.350 -2.627; C -1.213 1.266 -3.804; O -0.361 0.120 -1.920; H 1.242 2.553 -3.600; H 1.838 1.645 -2.208; H 1.497 0.804 -3.729; H -0.588 2.173 -1.971; H -0.921 0.443 -4.459; H -1.195 2.192 -4.382; H -2.233 1.088 -3.462"}}, {"species": "SbH2(OH)", "name": "dihydrido(hydroxo)antimony", "formula": "H3OSb", "spin": "singlet", "starts_relaxed": {"by the learned potential": 24, "by DFT, until clearly higher": 4}, "in_PBE0-D3(BJ)": {"bonds_to_the_centre": [{"ligand": "H", "count": 2, "distances_Å": {"Sb–H": 1.722}, "bond_order": 0.95, "relaxed_force_constant_N_per_m": 215, "ligand's_intrinsic_charge_e": -0.13}, {"ligand": "OH", "count": 1, "distances_Å": {"Sb–O": 1.97}, "bond_order": 0.78, "relaxed_force_constant_N_per_m": 312, "ligand's_intrinsic_charge_e": -0.48}], "angles_degrees": {"H–Sb–H": [90], "H–Sb–O": [97]}, "centre's_charge_e": {"intrinsic": 0.73, "Bader": 1.33}, "dipole_moment_D": 1.4, "highest_filled_level_eV": -7.68, "orbital_gap_eV": 6.41, "zero_point_energy_kJ_per_mol": 69.9, "entropy_at_298_K_J_per_mol_K": 274, "strongest_harmonic_infrared_bands_[cm⁻¹,km/mol]": [[270, 92], [604, 125], [845, 39], [1916, 428], [3902, 69]], "atoms_Å": "Sb 0.000 0.000 0.000; H -0.934 -1.400 0.365; H -1.353 0.680 -0.821; O -0.278 0.923 1.717; H -1.193 0.901 2.002"}}, {"species": "propene", "name": "propene", "formula": "C3H6", "smiles": "C=CC", "spin": "singlet"}], "run_times": ["search over shapes, conformers and spins, with the learned potential OrbMol-v2, 3 runs (5 to 14 atoms): 18 to 103 s each on 4 vCPUs (AMD EPYC).", "PBE0-D3(BJ) relaxations and vibrations, in the DFT code, 3 runs (5 to 14 atoms): 12 to 83 s each on 4 vCPUs (AMD EPYC).", "single points in four functionals, with PBE0's charges and bond orders, in the DFT code, 4 runs (5 to 14 atoms): 27 to 86 s each on 4 vCPUs (AMD EPYC).", "PBE0 single points without and with spin–orbit coupling, in the DFT code, 4 runs (5 to 14 atoms): 4 to 8 s each on 4 vCPUs (AMD EPYC).", "CCSD(T) in a triple-zeta basis, and MP2 in a quadruple-zeta one, in the DFT code, 2 runs (14 atoms): 77 to 99 s each on 16 vCPUs (AMD EPYC, Intel Xeon).", "CCSD(T) in a triple-zeta basis, and MP2 in a quadruple-zeta one, in the DFT code, 2 runs (5 to 9 atoms): 7 to 9 s each on 8 vCPUs (AMD EPYC).", "search for the saddle point, with the learned potential OrbMol-v2 (14 atoms): 173 s on 4 vCPUs (AMD EPYC).", "PBE0-D3(BJ) saddle search and vibrations, in the DFT code (14 atoms): 61 s on 4 vCPUs (AMD EPYC)."]}